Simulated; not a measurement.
{"formula": "MgHf2Nb", "space_group": "P4/mmm", "property": "electric field gradients and quadrupole couplings", "method": {"name": "r²SCAN", "program": "dft", "known_error": "In our tests on 74 crystals, 83 quadrupole couplings of various elements lay typically 10% from the measured ones, and within 25% four times in five, though small ones can be far off."}, "notes": ["The gradients are for atoms at rest. Vzz is the tensor's principal value of largest size. A coupling is the size of eQVzz/h, for the isotope's tabulated quadrupole moment Q (Stone, IAEA, INDC(NDS)-0833, 2021).", "Spin–orbit coupling is left out, which can move the gradients at and beside Hf. In our tests it moved some heavy elements' by next to nothing, and Bi's in Bi₂Se₃ by over half."], "caution": "Some of these results are doubtful; see the notes after them.", "structure": {"cell": {"a": 3.457, "c": 7.057}, "sites": [["Mg", "1a", 0, 0, 0], ["Hf", "2h", 0.5, 0.5, 0.2752], ["Nb", "1b", 0, 0, 0.5]], "relaxed_in": "r²SCAN", "starting_structure": "a calculated one from the Alexandria database"}, "values": {"sites": {"Mg": {"Vzz_1e21_V_per_m2": -0.56, "asymmetry": 0.0, "isotope": "25Mg", "quadrupole_coupling_size_MHz": 2.68, "highest_NQR_line_MHz": 0.803}, "Hf": {"Vzz_1e21_V_per_m2": 8.82, "asymmetry": 0.0, "isotope": "177Hf", "quadrupole_coupling_size_MHz": 719, "highest_NQR_line_MHz": 154}, "Nb": {"Vzz_1e21_V_per_m2": 8.99, "asymmetry": 0.0, "Vzz_axis": "along c", "isotope": "93Nb", "quadrupole_coupling_size_MHz": 69.6, "highest_NQR_line_MHz": 11.6}}}, "ground_state": {"method": "r²SCAN", "program": "dft", "energy_above_hull_meV_per_atom": 97, "magnetic_order": "none"}, "notes_on_the_results": {"notes": ["By Löwdin's projections, Nb's d orbitals hold 4.59 electrons, and dxy + dx²−y² − (dxz + dyz)/2 − dz² is −0.01, with z along the axis of Vzz. These counts move charge from anions to cations, so they compare only between sites with like neighbours, and to about 0.03 electron. A positive imbalance makes Vzz more positive, but uneven p orbitals, which aren't counted, often outweigh it.", "At Mg and Hf, a coarser mesh of k-points may change the gradient by up to a quarter, or by 0.04 × 10²¹ V/m² where it is small."]}, "run_times": {"this_property": ["r²SCAN single point with electric field gradients (4 atoms, 11,264 k-points): 9 s on 16 vCPUs (AMD EPYC).", "r²SCAN single point with electric field gradients (4 atoms, 4,624 k-points): 18 s on 4 vCPUs (AMD EPYC).", "r²SCAN single point (4 atoms, 2,560 k-points): 13 s on 4 vCPUs (AMD EPYC).", "Together these used 4.5 vCPU-minutes."]}}